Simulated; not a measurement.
{"formula": "SrIrO3", "space_group": "C2/c", "property": "lattice thermal conductivity", "of": {"temperature_K": 300}, "method": {"name": "harmonic phonons by finite displacements in r²SCAN", "program": "Our DFT code for the forces and phonopy 4.13 for the interpolation, with our own scripts for the force constants and sums", "known_error": "In our tests of r²SCAN, 11 of 136 crystals with a measured structure had an imaginary mode, and in 7 crystals whose lowest mode was at 20i to 73i cm⁻¹, VASP's lay within 9 cm⁻¹ of it."}, "notes": ["Those differ slightly, which adds to the error of any difference between the runs, and can by itself fail a check.", "The electrons are smeared by 0.15 eV, which weakens any anomaly that comes from the Fermi surface.", "The k-points can move a metal's low modes far: in our tests a denser mesh raised one by half in one metal, and made a large imaginary one real in another.", "The spectrum is that of this magnetic state, and weak moments that the real metal lacks could hide an instability.", "Wavevectors q are in the reciprocal axes of the conventional cell.", "The values leave out spin–orbit coupling.", "The remaining notes are on the crystal's structure and ground state.", "A real form can lie above another if it is made at high pressure or temperature. DFT can also misrank two forms, as r²SCAN puts rutile above anatase, and hcp Co above bcc.", "Without a U, r²SCAN can turn an insulating oxide or halide with moments into a metal.", "r²SCAN can give a metal moments that are too large, or that the real one lacks, and can choose the wrong order."], "caution": "Some of these results are doubtful; see the notes after them.", "values": {"conductivity_W_per_m_K": null}, "structure": {"cell": {"a": 5.612, "b": 9.569, "c": 14.219, "beta": 93.4}, "sites": [["Sr", "4e", 0, 0.0079, 0.25], ["Sr", "8f", 0.0156, 0.3337, 0.6003], ["Ir", "4a", 0, 0, 0], ["Ir", "8f", 0.021, 0.336, 0.1538], ["O", "4e", 0, 0.4953, 0.25], ["O", "8f", 0.0773, 0.1491, 0.094], ["O", "8f", 0.1738, 0.0939, 0.8999], ["O", "8f", 0.1972, 0.403, 0.455], ["O", "8f", 0.231, 0.2644, 0.2646]], "relaxed_in": "r²SCAN", "starting_structure": "a calculated one from the Materials Project"}, "ground_state": {"method": "r²SCAN", "program": "our DFT code", "energy_above_hull_meV_per_atom": 36, "magnetic_order": "ferromagnetic"}, "notes_on_the_results": {"notes": ["No conductivity was calculated, since the Boltzmann equation needs every phonon to be real.", "There are imaginary modes at 2 of the 6 wavevectors that were calculated. The lowest calculated mode is 70i cm⁻¹ at q = (1/2, 1/2, 0). It has 82% of its kinetic energy on O and 12% on Sr. O moves furthest. So in r²SCAN the crystal would distort at 0 K, but that functional can invent such a mode in a magnetic metal. In our test it gave a stable ferromagnet (hcp Co) a mode of about 250i cm⁻¹ in two codes, where PBEsol has a real one at 266 cm⁻¹.", "The remaining notes are on the crystal's structure and ground state.", "The crystal lies 36 meV per atom above another structure of this formula, one built by analogy with a form of CaIrO₃, in space group Cmcm.", "The ground state leaves out spin–orbit coupling, which is strong on Ir, and can change or remove the moments, and with them the order and any gap.", "A further run with spin–orbit coupling ended with markedly other moments than the ground state's, which may or may not be the coupling's doing."]}, "run_times": {"this_property": ["Our DFT code, r²SCAN single point, 220 runs (spin-polarised): from 31 s (30 atoms, 128 k-points) to 10 min (60 atoms, 64 k-points) on 16 vCPUs, summing to 11 h.", "Our DFT code, r²SCAN single point, 117 runs (60 atoms, 168 k-points, spin-polarised): 65 min to 2.4 h each on 16 vCPUs, summing to 163 h.", "phonopy, phonon spectrum and thermal properties from given force constants (30 atoms): 5 s on 4 vCPUs (Intel Xeon).", "phonopy, phonon density of states from given force constants (30 atoms): 2 s on 4 vCPUs (Intel Xeon).", "Together these used 2790 vCPU-hours."]}}